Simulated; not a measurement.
{"formula": "Ta2Co3Ge", "space_group": "P6_3/mmc", "property": "orbital make-up of the electronic states", "method": {"name": "r²SCAN, with Löwdin's projections of the states", "program": "our DFT code", "known_error": "In our tests on 61 crystals, our DFT code and VASP agreed within 0.05 eV on a centre and 1 point on a share nine times in ten, but another choice of orbitals often changes a share by 10 to 60% of itself, and typically moves a centre by 0.1 eV, or by 0.3 for an early metal's d and 0.7 for a metal's p."}, "notes": ["Our DFT code projects the states on free atoms' orbitals, made orthogonal by Löwdin's method, and our own script averages over energy, so counts and shares are approximate.", "A shell's centre is the mean energy of the middle 80% of its filled states, over all its element's atoms, and its marks are the means around their 10% and 90% points. Its count includes its share of the bonds, so a formally empty shell has one too.", "Energies are from the Fermi level, and states are counted down to −12 eV, or −17 for Ta 5d, Ge 4s and Ge 4p. A shell may have gaps between its marks, so its centre is a mean and needn't be a level. Weight in a distant band can pull a mark far out, and the centre too.", "Densities of states are of both spins, and are converged to about 5%, except beside narrow peaks and in dips. Those at the Fermi level are averaged over about 0.1 eV, so beside a steep edge they take in its tail.", "The rest of the states lies in shells that aren't named, such as most elements' outer s, or in no orbital, as between the atoms. Most metals' empty p shells aren't projected on, so their neighbours' counts and shares take in part of that weight.", "These states are calculated without spin–orbit coupling, which would split Ta 5d.", "The remaining notes are on the crystal's structure and ground state.", "r²SCAN puts the magnetic metals Cr, Fe and Co too low in energy beside many of their compounds, so one that has been made can seem unstable, most of all where that element is among its competing phases.", "r²SCAN can give a metal moments that are too large, or that the real one lacks, and can choose the wrong order."], "structure": {"cell": {"a": 4.85, "c": 7.624}, "sites": [["Ta", "4f", "1/3", "2/3", 0.0603], ["Co", "6h", 0.8287, 0.6574, 0.25], ["Ge", "2a", 0, 0, 0]], "relaxed_in": "r²SCAN", "starting_structure": "a calculated one from the Materials Project"}, "values": {"filled_shells": {"Ta 5d": {"electrons_per_atom": 4.1, "centre_eV": -2.76, "lower_mark_eV": -5.6, "upper_mark_eV": -0.5}, "Co 3d": {"electrons_per_atom": 7.9, "centre_eV": -2.19, "lower_mark_eV": -4.1, "upper_mark_eV": -0.6}, "Ge 4s": {"electrons_per_atom": 1.3, "centre_eV": -10.3, "lower_mark_eV": -11.5, "upper_mark_eV": -4.7}, "Ge 4p": {"electrons_per_atom": 3.2, "centre_eV": -4.67, "lower_mark_eV": -7.0, "upper_mark_eV": -1.5}}, "states_at_the_fermi_level_per_eV_per_atom": 0.89, "mean_states_per_eV_per_atom_in_ranges_from_the_fermi_level": {"−1.5 to 0 eV": 1.15, "−0.3 to 0 eV": 0.89, "0 to 0.3 eV": 0.93, "0 to 1.5 eV": 0.82}, "shares_at_the_fermi_level_percent": {"Co 3d": 52, "Ta 5d": 38, "Ge 4p": 3, "the rest": 8}, "states_at_the_fermi_level_per_eV_per_atom_of_its_element": {"Ta 5d": 1.01, "Co 3d": 0.92, "Ge 4s": 0.022, "Ge 4p": 0.14}}, "ground_state": {"method": "r²SCAN", "program": "our DFT code", "energy_above_hull_meV_per_atom": 77, "magnetic_order": "antiferromagnetic"}, "notes_on_the_results": {"notes": ["Within 1.5 eV of the Fermi level the density of states, per eV and atom and averaged over about 0.1 eV, is highest (1.65) at −0.90 eV. It stays above half of that from −1.38 to +1.08 eV. Within 1.5 eV of the Fermi level it is lowest (0.36) at +1.40 eV."]}, "run_times": {"this_property": ["Our DFT code, r²SCAN single point with density of states (24 atoms, 200 k-points, 1,008-point k-mesh for the density of states, spin-polarised): 4.9 min on 16 vCPUs (AMD EPYC)."]}}